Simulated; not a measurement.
{"property": "XPS core-level shifts at a defect", "host": "zinc-blende GaAs", "formula": "GaAs", "space_group": "F-43m", "defect": "Mg on a site of Ga next to O on a site of As", "symbol": "Mg_Ga–O_As(-2)", "charge": -2, "series": ["Core-level shifts of O in zinc-blende GaAs", "Core-level shifts of Mg in zinc-blende GaAs", "Core-level shifts of the host's atoms around a guest on a site of Ga next to O on a site of As in zinc-blende GaAs"], "method": "Every value is calculated by DFT, and not measured, in the plane-wave PAW program VASP 6.6.1. The cell has 216 sites, on a lattice from r²SCAN in our DFT code, with one mean-value k-point, a cutoff of 410 eV, a finer grid for the density than usual and the PAW files As_GW, Ga_GW, Mg_GW and O. The start is the lowest state of this charge in an earlier search of many sites, shapes and spins, in r²SCAN and HSE06. Its relaxation is in the meta-GGA r²SCAN, as a closed shell. That state's bonds, charges and core levels are used to choose at most three atoms, within 5.5 Å of the defect. On that structure, r²SCAN, the screened hybrid HSE06 and the GGA PBEsol give each one's binding energy as the difference of two total energies (ΔSCF), without and with a whole core hole. Its electron leaves the cell, the valence electrons relax, and the atoms and the other core electrons are held. The hole has no spin, and there is no spin–orbit coupling. Such an energy holds a constant of the PAW file, so only its shift is given, from a reference in the same supercell. Our own code aligns each cell with the perfect one by its far atoms' core levels, and takes out the potential of a charged defect's images, as Kumagai and Oba's point charges (Phys. Rev. B 89, 195205) in the crystal's calculated static permittivity. Bader charges are from critic2, with the smooth valence density summed in the whole density's basins, so they can differ from all-electron ones. The warm-ups start from neutral atoms' density, which in a charged cell draws a harmless warning from VASP's mixer (BRMIX).", "definitions": "A positive shift is to a higher binding energy. It's that between two peaks of one sample, with one Fermi level, in the limit of few defects. A defect that moves the Fermi level also moves all the peaks together, which isn't counted. A charged defect's own potential is counted, with no screening by free carriers or by a nearby defect of the other sign. The initial-state part is from the Kohn–Sham core level in the ground state, and the screening part is the rest, which is negative where the electrons screen the hole better than at the reference. The final state is the one that an SCF with a closed shell reached, and there are no satellites, widths or intensities. Few atoms lie beside a dilute defect, so a shift doesn't show that its peak could be seen. A small v is a vacancy.", "lab_check": "This method missed its lab check, whose mark was a mean miss of 25%. On 36 shifts of a host's atom with one or two known bonds changed, r²SCAN's mean miss was 0.63 eV, or 56% of the measured shifts' mean size (59% in HSE06 and 52% in PBEsol). Of the 34 that were measured at 0.3 eV or more, it gave 33 the right sign and 1 almost no shift, but it gave the smaller shift of Si–H in silicon the wrong sign. All are lines of O, C, Si, Ge or As, so no metal's line was checked, and none was measured at a lone defect in a bulk crystal. They are of the same bond at a surface, at an interface or in a film, where its strain, screening and charge differ. Our shift was too large in 13 of the 14 where our defect was charged (mostly O–H), and too small in 15 of the 22 where it was neutral. On 6 shifts between two forms of a guest, mostly in heavily doped or implanted samples, r²SCAN's mean miss was 2.55 eV (89%), with every sign right. Most of that miss is from two shifts in SiO₂ between forms of opposite charge, which it made about 2.5 times too large.", "known_error": "In our tests in r²SCAN, a cell about twice as large moved 35 shifts at 16 charged defects by a mean 0.02 eV (1.5% of their mean size) and at most 0.08, and 12 shifts at 6 neutral ones by a mean 0.04 eV (6%) and at most 0.15, at a deep defect in silicon. A cutoff of 600 eV with harder PAW files for the light elements moved 20 shifts by a mean 0.01 eV (0.7%). Like atoms' core levels in the perfect cells differ by up to 0.04 eV, and mostly by under 0.01, so a shift of under 0.1 eV means little. Searching 61 defects again, with three times the random moves, found a lower state at 7 of their 183 stable charges (4%).", "notes": ["With one k-point, atoms that should be alike beside a deep defect in silicon can differ in their places and shifts, and the most shifted of them is the one given. This host's narrow gap probably gives it the same error.", "In our test on one pair of gas molecules, the frozen core of this PAW file for Mg made the Mg 2p shift 13% larger than all-electron ΔSCF's in PySCF.", "This PAW file for As freezes the shallow 3d shell that holds the hole, which can put its shifts off, above all beside O or F. "], "lines": [{"line": "O 1s", "atom": "O1", "which": "the defect's own O", "neighbours_in_r²SCAN": "2 Ga at 1.92 Å and 1 Mg at 1.99 Å", "Bader_charge_in_r²SCAN_e": -1.3, "against": "the line of O_As(+1) in the same crystal", "note": "With the hole in the reference the far atoms feel only part of the charge that they do of a hole in the perfect crystal (73% in PBEsol). So some charge may have fallen towards that hole, or another final state may lie close by, and this shift is less sure.", "shift_eV": {"r²SCAN": -1.35, "HSE06": -1.41, "PBEsol": -1.23}, "agreement_between_methods": "The three methods agree on the sign. They span 0.18 eV, or 14% of their mean size.", "parts_in_r²SCAN_eV": {"initial_state": -1.69, "screening": 0.34}, "alignment_and_images_included_in_r²SCAN_eV": -0.5, "reference_sites_in_r²SCAN": [{"neighbours": "3 Ga at 2.02 Å", "Bader_charge_e": -1.17}]}, {"line": "Mg 2p", "atom": "Mg2", "which": "the defect's own Mg", "neighbours_in_r²SCAN": "1 O at 1.99 Å, 3 As at 2.69 to 2.74 Å and 1 Ga at 2.87 Å", "Bader_charge_in_r²SCAN_e": 1.59, "against": "the line of Mg_Ga(-1) in the same crystal", "shift_eV": {"r²SCAN": 0.39, "HSE06": 0.4, "PBEsol": 0.37}, "agreement_between_methods": "The three methods agree on the sign. They span 0.03 eV, or 8% of their mean size.", "parts_in_r²SCAN_eV": {"initial_state": 0.26, "screening": 0.13}, "alignment_and_images_included_in_r²SCAN_eV": -0.19, "reference_sites_in_r²SCAN": [{"neighbours": "4 As at 2.54 Å", "Bader_charge_e": 1.53}]}, {"line": "As 3d", "atom": "As6", "which": "the As whose bonds the defect changes most, or one of several such, which is on or near a site of its own, 2.7 Å from the nearest part of the defect", "neighbours_in_r²SCAN": "3 Ga at 2.42 to 2.44 Å and 1 Mg at 2.69 Å", "Bader_charge_in_r²SCAN_e": -0.86, "against": "the line of As in the perfect crystal", "shift_eV": {"r²SCAN": -0.88, "HSE06": -0.9, "PBEsol": -0.81}, "agreement_between_methods": "The three methods agree on the sign. They span 0.09 eV, or 10% of their mean size.", "parts_in_r²SCAN_eV": {"initial_state": -0.91, "screening": 0.03}, "alignment_and_images_included_in_r²SCAN_eV": -0.36, "reference_sites_in_r²SCAN": [{"neighbours": "4 Ga at 2.45 Å", "Bader_charge_e": -0.67}]}], "structure_in_r²SCAN": {"shape": "One O lies 0.95 Å from a 4-fold site of As, with 2 Ga at 1.92 Å and 1 Mg at 1.99 Å. One Mg lies 0.83 Å from a 4-fold site of Ga, with 1 O at 1.99 Å, 3 As at 2.69 to 2.74 Å and 3 Ga at 2.87 to 3.28 Å. Those two atoms are 1.99 Å apart.", "largest_force_eV_per_Å": 0.02, "triplet_above_the_closed_shell_at_this_structure_and_k_point_eV": 1.09, "nearest_and_most_shifted_atoms": {"columns": "atom, x, y and z (Å from the defect's middle), Bader charge (e), and initial-state shift (eV; As 3d, Ga 2p, Mg 2p and O 1s) from its own site in the perfect crystal, or for one of the defect's own atoms from its reference. The initial-state shifts of Ga are rough here, with the d shell frozen, which has moved them by up to 0.6 eV, or more than their size", "rows": ["O1 -0.292 0.906 -0.291 -1.30 -1.69", "Mg2 0.292 -0.906 0.291 +1.59 +0.26", "Ga3 -1.798 1.594 0.677 +0.93 -0.27", "Ga4 0.676 1.594 -1.798 +0.93 -0.27", "As5 2.099 -2.682 -0.618 -0.86 -0.91", "As6 -0.618 -2.682 2.099 -0.86 -0.91", "As7 2.111 0.042 2.111 -0.80 -0.89", "Ga8 -1.718 -1.319 -1.720 +0.19 -1.20", "As9 2.264 2.972 -0.570 -0.67 -0.44", "As10 -0.570 2.972 2.264 -0.67 -0.44", "As11 -3.414 2.895 -0.648 -0.68 -0.31", "As12 -0.649 2.895 -3.414 -0.68 -0.31", "Ga13 0.828 4.372 0.828 +0.66 -0.39", "As14 -3.314 0.094 2.079 -0.69 -0.32", "As15 2.078 0.094 -3.314 -0.69 -0.32", "Ga16 3.578 -1.379 -2.014 +0.65 -0.52", "Ga17 0.821 -4.158 -2.071 +0.65 -0.62", "Ga18 -2.071 -4.157 0.821 +0.65 -0.62", "As19 -3.467 -2.810 -0.673 -0.68 -0.72", "As20 -0.672 -2.811 -3.468 -0.68 -0.72"]}, "references": {"Mg_Ga(-1)": "One Mg lies on a 4-fold site of Ga, with 4 As at 2.54 Å.", "O_As(+1)": "One O lies 0.49 Å from a 4-fold site of As, with 3 Ga at 2.02 Å."}, "primitive_cell_Å": ["2.8340 -2.8341 0.0000", "-2.8340 0.0000 -2.8340", "2.8340 2.8341 0.0000"], "supercell_matrix": [[3, 6, 3], [3, 0, 3], [3, 0, -3]], "nearest_image_Å": 17}, "run_times": ["r²SCAN relaxation in VASP, with core levels and a triplet's single point, 3 runs (216 atoms): 1,041 to 3,541 s each on 16 vCPUs (AMD EPYC, Intel Xeon).", "r²SCAN relaxation of the perfect cell in VASP, with core levels (216 atoms): 655 s on 16 vCPUs (AMD EPYC).", "r²SCAN single point in VASP, and its Bader charges in critic2, 4 runs (216 atoms): 820 to 1,278 s each on 16 vCPUs (AMD EPYC, Intel Xeon).", "r²SCAN single points without a core hole and with each, in VASP, from a semilocal warm-up, 4 runs (216 atoms): 981 to 2,512 s each on 16 vCPUs (AMD EPYC, Intel Xeon).", "HSE06 single point without a core hole, in VASP, from a semilocal warm-up, 4 runs (216 atoms): 1,531 to 3,657 s each on 16 vCPUs (AMD EPYC, Intel Xeon).", "HSE06 single point with a core hole, in VASP, from a semilocal warm-up, 6 runs (216 atoms): 2,115 to 2,500 s each on 16 vCPUs (AMD EPYC, Intel Xeon).", "PBEsol single points without a core hole and with each, in VASP, from a semilocal warm-up, 4 runs (216 atoms): 564 to 1,324 s each on 16 vCPUs (AMD EPYC).", "PBEsol single point without a core hole, in VASP, from a semilocal warm-up (216 atoms): 140 s on 16 vCPUs (Intel Xeon)."]}